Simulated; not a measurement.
{"formula": "Y2HfO5", "space_group": "Pnma", "property": "refractive index and optical absorption", "method": {"name": "r²SCAN by independent particles, moved to HSE06's gap, without excitons, local fields, phonons or spin–orbit coupling", "program": "dft", "known_error": "In our tests on 54 crystals with direct gaps over 1.2 eV, it missed the refractive index measured below the gap by 3% on average, while Abbe numbers were about a quarter too high, and absorption near the edge was often only half the measured."}, "notes": ["The remaining notes are on the crystal's structure and ground state.", "The gap in r²SCAN is typically 20 to 30% too narrow, by our tests."], "values": {"refractive_index_at_long_wavelengths": 1.93, "electronic_permittivity": 3.71, "refractive_index_at_589_nm": 1.96, "refractive_index_at_589_nm_by_polarisation": {"along a": 1.95, "along b": 1.95, "along c": 1.96}, "birefringence_at_long_wavelengths": 0.004, "birefringence_at_589_nm": 0.006, "abbe_number": 45, "onset_of_direct_absorption_at_1_per_μm_eV": 5.78, "onset_above_band_gap_eV": 0.25, "onset_of_direct_absorption_at_10_per_μm_eV": 6.53, "direct_absorption_at_589_nm_per_μm": 0, "efficiency_of_an_ideal_solar_cell_0.5_μm_thick_by_direct_absorption_percent": 0.0}, "structure": {"cell": {"a": 10.605, "b": 3.724, "c": 11.491}, "sites": [["Y", "4c", 0.1281, 0.25, 0.2265], ["Y", "4c", 0.1301, 0.25, 0.5609], ["Hf", "4c", 0.1625, 0.25, 0.8904], ["O", "4c", 0.2347, 0.25, 0.0543], ["O", "4c", 0.2436, 0.25, 0.7332], ["O", "4c", 0.2627, 0.25, 0.392], ["O", "4c", 0.4848, 0.25, 0.6496], ["O", "4c", 0.5001, 0.25, 0.1055]], "relaxed_in": "r²SCAN", "starting_structure": "a calculated one from the Materials Project"}, "ground_state": {"method": "r²SCAN", "program": "dft", "energy_above_hull_meV_per_atom": 72, "magnetic_order": "none"}, "notes_on_the_results": {"notes": ["Every transition is moved up by 0.95 eV, which makes the least direct gap 5.56 eV, as in HSE06. The band gap in HSE06 is 5.53 eV, and without phonons nothing is absorbed between the two.", "The transition across r²SCAN's least direct gap, at Γ, is forbidden or nearly so: its Kane energy 2|p|²/m is under 0.01 eV. The first transition at that point whose mean Kane energy is 1 eV or more lies 0.20 eV higher.", "Some polarisation reaches 1 per μm at 5.75 eV, and at 5.87 eV all of them do, a spread of 0.12 eV. By axis, it is first reached at 5.75 eV along a, 5.78 eV along b and 5.87 eV along c.", "Up to 13 eV, the mean ε₂, smoothed by 0.1 eV, has a peak of 6.8 at 10.5 eV.", "The onsets share the error of HSE06's gap. In our tests on crystals other than halides to which it gave 4 to 6 eV, HSE06 missed 14 measured band gaps by 0.4 eV on average, nearly always too narrow, and 28 edges of absorption by as much, either way.", "The remaining notes are on the crystal's structure and ground state.", "Another structure of this formula, one from the Materials Project in space group Pnma too but with its atoms arranged differently, lies 40 meV per atom below the crystal."]}, "run_times": {"this_property": ["HSE06 single point with band energies (32 atoms, 12 k-points, bands at 5 k-points): 38 s on 16 vCPUs (AMD EPYC).", "r²SCAN single point with independent-particle optics, 2 runs (32 atoms, 40 k-points): 63 s (1 k-point for the optics, 121 empty bands) and 15 min (157 empty bands, k·p interpolation between the k-points) on 4 vCPUs (AMD EPYC).", "Together these used 74 vCPU-minutes."]}}